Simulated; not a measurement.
{"formula": "Cs2Pt3S4", "space_group": "Fmmm", "property": "relaxed structure and formation energy", "method": {"name": "r²SCAN+rVV10", "program": "our DFT code", "known_error": "On compounds with a large volume per atom in our tests, it missed measured formation enthalpies by 0.06 eV per atom and volumes by 1.7% on average. Its competing phases and elements may have used one too. Put on one zero, their energies agreed within 0.13 meV per atom in nine of ten, but about one magnetic run in fifty ended in another state."}, "notes": ["The values with spin–orbit coupling rest on a further run, with no atom moved. All the others leave it out. In our tests on six compounds, our DFT code and VASP differed by 0.01 eV per atom on average in the coupling's effect on the formation energy.", "The hull is built from a list of measured and predicted phases of these elements, in the same method. Most of those were relaxed by a learned potential and then loosely by DFT, which in a few left the potential's cell as it was.", "In our tests the cohesive energies of 22 transition metals missed by 0.4 eV per atom on average, and a compound carries its elements' errors in proportion.", "A label such as Pt1 counts that element's sites, in the structure's order.", "The formation energy is relative to bcc Cs, fcc Pt and orthorhombic S₈.", "The gap in r²SCAN+rVV10 is typically 20 to 30% too narrow, by our tests."], "caution": "Some of these results are doubtful; see the notes after them.", "structure": {"cell": {"a": 6.414, "b": 10.937, "c": 13.447}, "sites": [["Cs", "8i", 0, 0, 0.3444], ["Pt", "4a", 0, 0, 0], ["Pt", "8e", 0.25, 0.25, 0], ["S", "16m", 0, 0.168, 0.1098]], "relaxed_in": "r²SCAN+rVV10", "before_relaxation": {"source": "a measured one from the Crystallography Open Database", "space_group": "Fmmm", "cell": {"a": 6.39, "b": 10.86, "c": 13.6}, "sites": [["Cs", "8i", 0, 0, 0.342], ["Pt", "4a", 0, 0, 0], ["Pt", "8e", 0.25, 0.25, 0], ["S", "16m", 0, 0.165, 0.116]]}}, "values": {"formation_energy_eV_per_atom": -0.877, "energy_above_hull_meV_per_atom": 0, "cohesive_energy_eV_per_atom": 4.46, "band_gap_eV": 1.78, "gap_is_direct": false, "least_direct_gap_eV": 1.88, "density_g_per_cm3": 6.9, "volume_Å3_per_atom": 26.2, "magnetic_order": "none", "formation_energy_with_spin_orbit_eV_per_atom": -0.858, "band_gap_with_spin_orbit_eV": 1.75, "least_direct_gap_with_spin_orbit_eV": 1.86, "dimensions_of_bonding": 3, "is_polar": false, "nearest_neighbours_Å": {"Pt–S": 2.36, "Cs–S": 3.65}, "neighbours": {"Cs": "8 S (2 at 3.65, 2 at 3.68 and 4 at 3.75 Å)", "Pt1": "4 S at 2.36 Å [PtS₄ square, angles 78 to 102°]", "Pt2": "4 S at 2.36 Å [PtS₄ square, angles 78 to 102°]", "S": "3 Pt at 2.36 Å and 4 Cs (1 at 3.65, 1 at 3.68 and 2 at 3.75 Å)"}, "shortest_distances_of_other_pairs_Å": {"Pt–Pt": 3.17, "Cs–Pt": 3.8}, "lowest_mixture_of_other_formulas": [{"formula": "CsPt2S3", "space_group": "R-3m", "share_of_atoms": 0.667, "formation_energy_eV_per_atom": -0.82, "structure_is_by_analogy": true}, {"formula": "Cs2PtS2", "space_group": "Immm", "share_of_atoms": 0.278, "formation_energy_eV_per_atom": -1.125, "structure_is_by_analogy": true}, {"formula": "Pt", "share_of_atoms": 0.056}], "energy_above_that_mixture_meV_per_atom": -18}, "measured": ["Measured at an unlisted temperature: a = 6.390 Å, b = 10.860 Å and c = 13.600 Å (Günther and Bronger, Journal of the Less-Common Metals 31, 255, 1973; COD 1537353). The relaxed volume is 0.1% smaller. In the measured cell, the relaxed fractional coordinates put every atom within 0.09 Å of its measured place.", "Measured: volume 26.22 Å³/atom (diffraction)."], "notes_on_the_results": {"notes": ["DFT reaches this structure both by itself and after a learned potential has taken the relaxation's first steps. No distortion of lower symmetry was looked for, except any that an order of spins or orbitals brings, so the crystal may be unstable against one.", "Through its 4 S, each Pt shares edges with 4 Pt. That count leaves out Cs.", "Learned potentials relaxed some other structures of this formula and put them higher, and DFT didn't calculate them, so one may still be lower. The nearest is in space group P6_3/mmc, and is estimated to lie about 15 meV per atom higher.", "The relaxed crystal is itself among the listed phases, one from the Materials Project, and the Materials Project or the COD lists a sample in its space group.", "No moments survive from a start with parallel spins.", "The band gap is indirect, from the zone-boundary point k = (0, 1, 1) to a point near k = (0.39, 0.05, 1). The least direct gap lies at a point near k = (0, 0.86, 1). Here k is in the reciprocal axes of the conventional cell."]}, "run_times": {"relaxation_and_ground_state": ["Our DFT code, r²SCAN+rVV10 single point, 4 runs (9 atoms): from 7 s (3×3×3 k-mesh) to 13 s (192 k-points) on 4 vCPUs (AMD EPYC), summing to 36 s.", "Our DFT code, r²SCAN+rVV10 relaxation, 2 runs (9 atoms): 9 s (32 k-points, 4 steps) and 13 s (45 k-points, 5 steps) on 4 vCPUs (AMD EPYC).", "Our DFT code, r²SCAN+rVV10 single point with band energies (9 atoms, 45 k-points, bands at 73 k-points): 7 s on 16 vCPUs (AMD EPYC).", "Our DFT code, r²SCAN+rVV10 single point with band energies, 2 runs (9 atoms, 45 k-points): 14 s (bands at 43 k-points) and 14 s (bands at 51 k-points) on 4 vCPUs (AMD EPYC).", "Our DFT code, r²SCAN+rVV10+SOC single point with band energies (9 atoms, 3×3×3 k-mesh, bands at 11 k-points): 9 s on 16 vCPUs (AMD EPYC).", "Together these used 10 vCPU-minutes."]}}